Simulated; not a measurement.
{"formula": "Cu2Ge", "space_group": "P4/nmm", "property": "electric field gradients and quadrupole couplings", "method": {"name": "r²SCAN", "program": "dft", "known_error": "In our tests on 74 crystals, 83 quadrupole couplings of various elements lay typically 10% from the measured ones, and within 25% four times in five, though small ones can be far off."}, "notes": ["The gradients are for atoms at rest. Vzz is the tensor's principal value of largest size. A coupling is the size of eQVzz/h, for the isotope's tabulated quadrupole moment Q (Stone, IAEA, INDC(NDS)-0833, 2021). A site's number counts its element's sites in the structure's order."], "caution": "Some of these results are doubtful; see the notes after them.", "structure": {"origin_choice": 2, "cell": {"a": 3.699, "c": 5.949}, "sites": [["Cu", "2a", 0.75, 0.25, 0], ["Cu", "2c", 0.25, 0.25, 0.2967], ["Ge", "2c", 0.25, 0.25, 0.7033]], "relaxed_in": "r²SCAN", "starting_structure": "a calculated one from the Alexandria database"}, "values": {"sites": {"Cu1": {"Vzz_1e21_V_per_m2": 0.38, "asymmetry": 0.0, "Vzz_axis": "along c", "isotope": "63Cu", "quadrupole_coupling_size_MHz": 2.01, "highest_NQR_line_MHz": 1.01}, "Cu2": {"Vzz_1e21_V_per_m2": -1.95, "asymmetry": 0.0, "Vzz_axis": "along c (towards a neighbouring Ge)", "isotope": "63Cu", "quadrupole_coupling_size_MHz": 10.4, "highest_NQR_line_MHz": 5.19}, "Ge": {"Vzz_1e21_V_per_m2": -4.39, "asymmetry": 0.0, "isotope": "73Ge", "quadrupole_coupling_size_MHz": 20.8, "highest_NQR_line_MHz": 3.47}}}, "ground_state": {"method": "r²SCAN", "program": "dft", "energy_above_hull_meV_per_atom": 81, "magnetic_order": "none"}, "notes_on_the_results": {"notes": ["By Löwdin's projections, Cu1's d orbitals hold 9.73 electrons, and dxy + dx²−y² − (dxz + dyz)/2 − dz² is +0.03, with z along the axis of Vzz; Cu2's d orbitals hold 9.71 electrons, and dxy + dx²−y² − (dxz + dyz)/2 − dz² is −0.01, with z along the axis of Vzz. These counts move charge from anions to cations, so they compare only between sites with like neighbours, and to about 0.03 electron. A positive imbalance makes Vzz more positive, but uneven p orbitals, which aren't counted, often outweigh it.", "At Ge, a coarser mesh of k-points may change the gradient by up to a quarter, or by 0.04 × 10²¹ V/m² where it is small."]}, "run_times": {"this_property": ["r²SCAN single point with electric field gradients (6 atoms, 4,840 k-points): 14 s on 16 vCPUs (AMD EPYC).", "r²SCAN single point with electric field gradients (6 atoms, 2,268 k-points): 22 s on 4 vCPUs (AMD EPYC).", "r²SCAN single point (6 atoms, 1,210 k-points): 17 s on 4 vCPUs (AMD EPYC).", "Together these used 6.3 vCPU-minutes."]}}